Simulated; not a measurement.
{"formula": "K2PaNpS4", "space_group": "P2/m", "property": "Bader charges", "method": {"name": "r²SCAN+rVV10, with Bader's analysis of the density", "program": "our DFT code", "known_error": "In our tests on over 100 crystals, our DFT code's and VASP's mean charges of an element differed by 0.01 e in the median, and by about 0.3 e at most, in perchlorates, where our DFT code's match a calculation with all the electrons."}, "notes": ["A Bader charge is not an oxidation state: in a salt it's usually smaller, and in an alloy it also counts how the atoms share the space.", "Our own script averages the atoms' charges, and gives any maximum of the density on a bond between two like atoms of a non-metal or metalloid to those atoms.", "Electrons between the atoms, as in an electride, count as an atom's unless the density has a maximum there.", "The values leave out spin–orbit coupling.", "The remaining notes are on the crystal's structure and ground state.", "Few compounds of Pa have been made, so a missing competing phase is likelier than usual.", "A partly filled 5f shell has several states in r²SCAN, and a calculation can end in one that is up to 0.1 eV per atom above the lowest, with another gap and another ranking of the magnetic orders.", "The ground state's moments on protactinium and neptunium are the spins alone, without the orbital moments that spin–orbit coupling brings. The real moments on protactinium and neptunium, and their order, may be quite different, or they may vanish.", "r²SCAN puts the filled 5f levels of protactinium and neptunium too high and the empty ones too low, which can close a gap.", "r²SCAN+rVV10 can give a metal moments that are too large, or that the real one lacks, and can choose the wrong order."], "caution": "The crystal's structure or ground state is in some doubt; see the notes after the results.", "values": {"mean_charges_e": {"K": 0.79, "Pa": 2.05, "Np": 1.79, "S": -1.36}, "mean_basin_volumes_Å3": {"K": 20.6, "Pa": 21.5, "Np": 21.5, "S": 31.6}}, "structure": {"cell": {"a": 7.064, "b": 4.052, "c": 7.711, "beta": 107.48}, "sites": [["K", "1a", 0, 0, 0], ["K", "1e", 0.5, 0.5, 0], ["Pa", "1f", 0, 0.5, 0.5], ["Np", "1g", 0.5, 0, 0.5], ["S", "2m", 0.2328, 0, 0.71], ["S", "2n", 0.2556, 0.5, 0.2881]], "relaxed_in": "r²SCAN+rVV10", "starting_structure": "a calculated one from the Alexandria database"}, "ground_state": {"method": "r²SCAN+rVV10", "program": "our DFT code", "energy_above_hull_meV_per_atom": 33, "magnetic_order": "antiferromagnetic", "kind_of_order_is_decided_in_this_method": false}, "notes_on_the_results": {"notes": ["The remaining notes are on the crystal's structure and ground state.", "The magnetic order is undecided, since the lowest states are too close to rank with confidence.", "Spin–orbit coupling takes the ground state's density of states at the Fermi level from 0.22 to 0.37 per eV per atom."]}, "run_times": {"this_property": ["Our DFT code, r²SCAN+rVV10 single point with Bader charges, with its SCF unconverged (32 atoms, 120 k-points, spin-polarised): 13 min on 16 vCPUs (Intel Xeon).", "Our DFT code, r²SCAN+rVV10 single point with Bader charges (32 atoms, 120 k-points, spin-polarised): 37 min on 32 vCPUs (Intel Xeon).", "Together these used 23 vCPU-hours."]}}